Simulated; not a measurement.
{"formula": "SrNi6Ga4", "space_group": "P-6m2", "property": "plasma frequency and Fermi velocity", "method": {"name": "r²SCAN", "program": "The DFT code and BoltzTraP2 26.3.1", "known_error": "In our tests on 28 metals, its plasma frequencies missed the measured ones by 13% in the median and were mostly too high, most of all in the magnets Fe and FeSn, at 1.7 and 2.6 times the measured."}, "notes": ["BoltzTraP2 interpolated the bands from 126 irreducible k-points. The sums over the Fermi surface are at 300 K, without spin–orbit coupling. The plasma frequency is Drude's, unscreened. All electrons are taken to have one mean free path λ, which isn't calculated. Correlations that make electrons heavier are left out."], "structure": {"cell": {"a": 6.826, "c": 3.827}, "sites": [["Sr", "1a", 0, 0, 0], ["Ni", "3j", 0.5343, 0.4657, 0], ["Ni", "3k", 0.2101, 0.7899, 0.5], ["Ga", "1c", "1/3", "2/3", 0], ["Ga", "3k", 0.7982, 0.2018, 0.5]], "relaxed_in": "r²SCAN", "starting_structure": "a calculated one from the Alexandria database"}, "values": {"plasma_frequency_eV": 3.45, "rms_fermi_velocity_1e5_m_per_s": 3.32, "resistivity_times_mean_free_path_1e-16_ohm_m2": 16.4, "lowest_plasma_frequency_eV": 3.15, "highest_plasma_frequency_eV": 3.59, "resistivity_times_mean_free_path_along_best_axis_1e-16_ohm_m2": 16.1, "resistivity_times_mean_free_path_along_worst_axis_1e-16_ohm_m2": 17.2}, "ground_state": {"method": "r²SCAN", "program": "dft", "energy_above_hull_meV_per_atom": 73, "magnetic_order": "none"}, "notes_on_the_results": {"notes": ["The plasma frequency is 3.59 eV in the ab plane and 3.15 along c, with a root mean square of 3.45. On their own k-mesh, these sums have 0.58 states per eV and atom at the Fermi level.", "The resistivity times λ is 16.1 × 10⁻¹⁶ Ω m² in the ab plane and 17.2 along c, with a harmonic mean of 16.4."]}, "run_times": {"this_property": ["r²SCAN single point with band energies (11 atoms, 360 k-points, bands at 56 k-points): 23 s on 4 vCPUs (AMD EPYC).", "r²SCAN single point with band energies, 2 runs (11 atoms, 360 k-points): 13 s (bands at 126 k-points) and 26 s (bands at 320 k-points) on 16 vCPUs (AMD EPYC).", "BoltzTraP2, band interpolation and Boltzmann transport, 2 runs (11 atoms, 6 bands): 4 s (56 irreducible k-points) and 4 s (126 irreducible k-points) on 4 vCPUs (AMD EPYC).", "Together these used 12 vCPU-minutes."]}}